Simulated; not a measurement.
{"formula": "K2PtF8", "space_group": "C2/m", "property": "electric field gradients and quadrupole couplings", "method": {"name": "r²SCAN", "program": "dft", "known_error": "In our tests on 74 crystals, none a known magnet or with a U, 83 quadrupole couplings lay typically 10% from the measured ones, but small ones can be far off, and in four salts with nearly degenerate d orbitals Fe's Mössbauer splittings were mostly 1.6 to 3 times too large."}, "notes": ["The gradients are for atoms at rest. Vzz is the tensor's principal value of largest size. A coupling is the size of eQVzz/h, for the isotope's tabulated quadrupole moment Q (Stone, IAEA, INDC(NDS)-0833, 2021). A site's number counts its element's sites in the structure's order.", "Spin–orbit coupling is left out, which can move the gradients at and beside Pt. In our tests it moved some heavy elements' by next to nothing, and Bi's in Bi₂Se₃ by over half.", "The gradients are those of the magnetic state, whose order, uneven filling of the orbitals or slight distortion can give a site a gradient or an asymmetry that the structure's symmetry forbids. Where it makes a site's atoms differ, the largest is given. An NQR line leaves out the hyperfine field of that order, which would split it.", "The remaining notes are on the crystal's structure and ground state.", "The magnetic orders were compared without spin–orbit coupling, which is strong on Pt, and can change which is lowest.", "r²SCAN can choose the wrong magnetic order, or give one to a crystal that really has none."], "caution": "The crystal's structure or ground state is in some doubt; see the notes after the results.", "values": {"sites": {"K": {"Vzz_1e21_V_per_m2": -1.68, "asymmetry": 0.36, "Vzz_axis": "towards a neighbouring F", "isotope": "39K", "quadrupole_coupling_size_MHz": 2.45, "highest_NQR_line_MHz": 1.25}, "Pt": {"Vzz_1e21_V_per_m2": null}, "F1": {"Vzz_1e21_V_per_m2": 20.6, "asymmetry": 0.59}, "F2": {"Vzz_1e21_V_per_m2": 26.1, "asymmetry": 0.08}, "F3": {"Vzz_1e21_V_per_m2": 22.6, "asymmetry": 0.17}}}, "structure": {"cell": {"a": 11.014, "b": 7.98, "c": 4.914, "beta": 114.12}, "sites": [["K", "4i", 0.3316, 0, 0.695], ["Pt", "2a", 0, 0, 0], ["F", "4i", 0.1046, 0, 0.78], ["F", "4i", 0.4296, 0, 0.2948], ["F", "8j", 0.1162, 0.1653, 0.2551]], "relaxed_in": "r²SCAN", "starting_structure": "a calculated one from the Alexandria database"}, "ground_state": {"method": "r²SCAN", "program": "dft", "energy_above_hull_meV_per_atom": 37, "magnetic_order": "antiferromagnetic", "kind_of_order_is_decided_in_this_method": false}, "notes_on_the_results": {"notes": ["In 10²¹ V/m², Vzz comes out as −40.0 (asymmetry 0.21) at Pt. That isn't given as a value, since it's what is left of large parts that cancel, on which our codes have disagreed.", "The remaining notes are on the crystal's structure and ground state.", "Started from a learned potential's guess instead, DFT relaxes the crystal into another form, with space group C2/m and 16.43 Å³ per atom, which is 4 meV per atom lower.", "Without a U, the gap in r²SCAN of a compound with moments on an open d shell can be several times too narrow.", "By the formula's charges, its Pt has four 5d electrons, and in an octahedron spin–orbit coupling usually leaves such an ion with no moment (J = 0). So the real crystal may well have no moments on Pt, and no order of them. In our tests K₂OsBr₆ and Ba₂YIrO₆ kept their moments even with the coupling, though both are really non-magnetic (Warzanowski et al., doi:10.1103/PhysRevB.108.125120, 2023; and Hammerath et al., arXiv:1707.06027, 2017)."]}, "run_times": {"this_property": ["r²SCAN single point with electric field gradients (22 atoms, 288 k-points, spin-polarised): 5.2 min on 16 vCPUs (Intel Xeon)."]}}